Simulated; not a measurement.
{"formula": "NiIr2F8", "space_group": "C2/m", "property": "altermagnetism and spin splitting", "method": {"name": "r²SCAN+U (U = 2.4 eV on Ni)", "program": "dft", "known_error": "Its classing of a given order agreed with a second analysis for all 137 antiferromagnets in our tests, so it is as sure as the calculated order and structure."}, "notes": ["The values leave out spin–orbit coupling.", "The remaining notes are on the crystal's structure and ground state.", "The magnetic orders were compared without spin–orbit coupling, which is strong on Ir, and can change which is lowest.", "r²SCAN+U can choose the wrong magnetic order, or give one to a crystal that really has none."], "caution": "The crystal's structure or ground state is in some doubt; see the notes after the results.", "values": {"is_altermagnet": false, "largest_spin_moment_within_a_sphere_μB": 1.76}, "structure": {"cell": {"a": 9.468, "b": 7.189, "c": 3.975, "beta": 107.47}, "sites": [["Ni", "2a", 0, 0, 0], ["Ir", "4i", 0.3698, 0, 0.868], ["F", "4i", 0.137, 0, 0.6948], ["F", "4i", 0.3573, 0, 0.3629], ["F", "8j", 0.1377, 0.2296, 0.1687]], "relaxed_in": "r²SCAN+U (U = 2.4 eV on Ni)", "starting_structure": "a calculated one from the Alexandria database"}, "ground_state": {"method": "r²SCAN+U", "program": "dft", "energy_above_hull_meV_per_atom": 181, "magnetic_order": "antiferromagnetic"}, "notes_on_the_results": {"notes": ["In the calculated order, spins are parallel out to 3.69 Å, and opposed in all of the Ir–Ni pairs at 3.78 Å and in all of the Ir–Ir pairs at 3.97 Å. The real crystal's pattern can be another.", "It isn't an altermagnet, since a translation takes one spin's atoms to the other's, which makes the two spins' bands the same at every k-point. None of the orders that were searched is one.", "The remaining notes are on the crystal's structure and ground state.", "Against the structure on which the magnetic orders were first compared, the lowest one's relaxation shifts atoms by up to 0.04 Å.", "The crystal has moments on Ir, which has no U, and in our tests on such compounds the gap in r²SCAN+U was typically a third of HSE06's."]}}